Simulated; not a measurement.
{"formula": "C9H11Br2NO5", "space_group": "P-1", "property": "electric field gradients and quadrupole couplings", "method": {"name": "r²SCAN+rVV10", "program": "dft", "known_error": "In our tests on 74 crystals, 83 quadrupole couplings of various elements lay typically 10% from the measured ones, and within 25% four times in five, though small ones can be far off."}, "notes": ["The gradients are for atoms at rest. Vzz is the tensor's principal value of largest size. A coupling is the size of eQVzz/h, for the isotope's tabulated quadrupole moment Q (Stone, IAEA, INDC(NDS)-0833, 2021). A site's number counts its element's sites in the structure's order.", "Our tests had no ²H, and no ¹⁴N in a molecule. Where water or a CH₃, NH₃ or NH₄ group turns, a measured coupling is an average, and can be far smaller.", "The remaining notes are on the crystal's structure and ground state.", "In a crystal of molecules, the gap in r²SCAN+rVV10 was typically 35 to 45% narrower than by G₀W₀ in our tests."], "caution": "Some of these results are doubtful; see the notes after them.", "values": {"sites": {"C1": {"Vzz_1e21_V_per_m2": 3.43, "asymmetry": 0.89}, "C2": {"Vzz_1e21_V_per_m2": -1.19, "asymmetry": 0.74}, "C3": {"Vzz_1e21_V_per_m2": -1.47, "asymmetry": 0.75}, "C4": {"Vzz_1e21_V_per_m2": 4.32, "asymmetry": 0.14}, "C5": {"Vzz_1e21_V_per_m2": 5.21, "asymmetry": 0.01}, "C6": {"Vzz_1e21_V_per_m2": 1.11, "asymmetry": 0.83}, "C7": {"Vzz_1e21_V_per_m2": -3.38, "asymmetry": 0.7}, "C8": {"Vzz_1e21_V_per_m2": 2.91, "asymmetry": 0.61}, "C9": {"Vzz_1e21_V_per_m2": 1.3, "asymmetry": 0.77}, "H1": {"Vzz_1e21_V_per_m2": 2.78, "asymmetry": 0.03, "isotope": "2H", "quadrupole_coupling_size_MHz": 0.192, "highest_NQR_line_MHz": 0.146}, "H2": {"Vzz_1e21_V_per_m2": 2.62, "asymmetry": 0.03, "isotope": "2H", "quadrupole_coupling_size_MHz": 0.181, "highest_NQR_line_MHz": 0.137}, "H3": {"Vzz_1e21_V_per_m2": 2.76, "asymmetry": 0.05, "isotope": "2H", "quadrupole_coupling_size_MHz": 0.19, "highest_NQR_line_MHz": 0.145}, "H4": {"Vzz_1e21_V_per_m2": 2.72, "asymmetry": 0.08, "isotope": "2H", "quadrupole_coupling_size_MHz": 0.188, "highest_NQR_line_MHz": 0.145}, "H5": {"Vzz_1e21_V_per_m2": 2.79, "asymmetry": 0.09, "isotope": "2H", "quadrupole_coupling_size_MHz": 0.193, "highest_NQR_line_MHz": 0.149}, "H6": {"Vzz_1e21_V_per_m2": 2.74, "asymmetry": 0.02, "isotope": "2H", "quadrupole_coupling_size_MHz": 0.19, "highest_NQR_line_MHz": 0.143}, "H7": {"Vzz_1e21_V_per_m2": 2.75, "asymmetry": 0.02, "isotope": "2H", "quadrupole_coupling_size_MHz": 0.19, "highest_NQR_line_MHz": 0.143}, "H8": {"Vzz_1e21_V_per_m2": 2.75, "asymmetry": 0.09, "isotope": "2H", "quadrupole_coupling_size_MHz": 0.19, "highest_NQR_line_MHz": 0.147}, "H9": {"Vzz_1e21_V_per_m2": 3.45, "asymmetry": 0.14, "isotope": "2H", "quadrupole_coupling_size_MHz": 0.238, "highest_NQR_line_MHz": 0.187}, "H10": {"Vzz_1e21_V_per_m2": 2.77, "asymmetry": 0.03, "isotope": "2H", "quadrupole_coupling_size_MHz": 0.191, "highest_NQR_line_MHz": 0.145}, "H11": {"Vzz_1e21_V_per_m2": 2.57, "asymmetry": 0.05, "isotope": "2H", "quadrupole_coupling_size_MHz": 0.178, "highest_NQR_line_MHz": 0.136}, "O1": {"Vzz_1e21_V_per_m2": 15.1, "asymmetry": 0.31, "isotope": "17O", "quadrupole_coupling_size_MHz": 9.36, "highest_NQR_line_MHz": 2.76}, "O2": {"Vzz_1e21_V_per_m2": -14.3, "asymmetry": 0.13, "isotope": "17O", "quadrupole_coupling_size_MHz": 8.84, "highest_NQR_line_MHz": 2.64}, "O3": {"Vzz_1e21_V_per_m2": -21.7, "asymmetry": 0.68, "isotope": "17O", "quadrupole_coupling_size_MHz": 13.4, "highest_NQR_line_MHz": 3.75}, "O4": {"Vzz_1e21_V_per_m2": -22.4, "asymmetry": 0.55, "isotope": "17O", "quadrupole_coupling_size_MHz": 13.9, "highest_NQR_line_MHz": 3.96}, "O5": {"Vzz_1e21_V_per_m2": 15.9, "asymmetry": 0.95, "isotope": "17O", "quadrupole_coupling_size_MHz": 9.85, "highest_NQR_line_MHz": 2.62}, "N": {"Vzz_1e21_V_per_m2": -2.46, "asymmetry": 0.09, "isotope": "14N", "quadrupole_coupling_size_MHz": 1.21, "highest_NQR_line_MHz": 0.939}, "Br1": {"Vzz_1e21_V_per_m2": 70.7, "asymmetry": 0.03, "Vzz_axis": "towards a neighbouring C", "isotope": "79Br", "quadrupole_coupling_size_MHz": 528, "highest_NQR_line_MHz": 264}, "Br2": {"Vzz_1e21_V_per_m2": 83.7, "asymmetry": 0.04, "Vzz_axis": "towards a neighbouring C", "isotope": "79Br", "quadrupole_coupling_size_MHz": 625, "highest_NQR_line_MHz": 312}}}, "structure": {"cell": {"a": 6.574, "b": 7.571, "c": 12.126, "alpha": 87.52, "beta": 81.21, "gamma": 69.87}, "sites": [["C", "2i", 0.0001, 0.2851, 0.1742], ["C", "2i", 0.1123, 0.4549, 0.682], ["C", "2i", 0.1503, 0.5164, 0.7957], ["C", "2i", 0.1973, 0.2412, 0.6825], ["C", "2i", 0.2011, 0.0747, 0.0292], ["C", "2i", 0.2907, 0.4956, 0.5981], ["C", "2i", 0.3974, 0.4903, 0.7744], ["C", "2i", 0.4483, 0.1905, 0.6729], ["C", "2i", 0.4788, 0.3865, 0.6626], ["H", "2i", 0.0564, 0.48, 0.3327], ["H", "2i", 0.1214, 0.426, 0.8646], ["H", "2i", 0.1306, 0.1782, 0.755], ["H", "2i", 0.1428, 0.962, 0.0622], ["H", "2i", 0.2225, 0.0759, 0.9386], ["H", "2i", 0.2673, 0.6448, 0.5891], ["H", "2i", 0.3075, 0.433, 0.5164], ["H", "2i", 0.3548, 0.0588, 0.0583], ["H", "2i", 0.3238, 0.9836, 0.2458], ["H", "2i", 0.3552, 0.6227, 0.3719], ["H", "2i", 0.4675, 0.8881, 0.4041], ["O", "2i", 0.0431, 0.2562, 0.065], ["O", "2i", 0.0748, 0.1688, 0.2431], ["O", "2i", 0.2746, 0.6629, 0.1556], ["O", "2i", 0.4253, 0.3654, 0.9561], ["O", "2i", 0.4815, 0.9142, 0.2329], ["N", "2i", 0.4738, 0.6131, 0.1329], ["Br", "2i", 0.1138, 0.1407, 0.5555], ["Br", "2i", 0.455, 0.7301, 0.7665]], "relaxed_in": "r²SCAN+rVV10", "starting_structure": "a measured one from the Crystallography Open Database"}, "ground_state": {"method": "r²SCAN+rVV10", "program": "dft", "energy_above_hull_meV_per_atom": 372, "magnetic_order": "none"}, "notes_on_the_results": {"notes": ["By Löwdin's projections, Br1's p orbital along the axis of Vzz holds 1.24 electrons, and the two across it 1.96 each on average; Br2's p orbital along the axis of Vzz holds 1.15 electrons, and the two across it 1.95 each on average. These counts move charge from anions to cations, so they compare only between sites with like neighbours, and to about 0.03 electron. In our tests such counts followed large changes of a gradient, but not always those of about 10%.", "Where the asymmetry is near 1, Vzz's sign and axis say little."]}, "run_times": {"this_property": ["r²SCAN+rVV10 single point with electric field gradients (56 atoms, 80 k-points): 15 s on 16 vCPUs (AMD EPYC).", "r²SCAN+rVV10 single point (56 atoms, 80 k-points): 45 s on 16 vCPUs (Intel Xeon).", "Together these used 16 vCPU-minutes."]}}